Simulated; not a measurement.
{"formula": "CoSiF6·6H2O", "space_group": "P-1", "property": "magnetic ordering temperature, exchange couplings and magnons", "method": {"name": "r²SCAN+U+rVV10 (U = 2.3 eV on Co) fit to collinear orders' energies, with a classical Monte Carlo", "program": "The DFT code and UppASD 6.0.2", "known_error": "On oxides and fluorides with a U it was mostly too low, and came within a quarter of the measured ordering temperature for 7 of 9 in our first test but only 1 of 11 in a second, where it gave 0.1 to 2 times the measured one, and it was far too high for a ferromagnetic iodide."}, "notes": ["These values belong to the calculated collinear order, which may well not be the real one, and another order would have others.", "The couplings are from the energies of collinear orders, with the relaxed crystal held. 14 runs were made, in cells of up to 52 atoms. The k-meshes have 24 to 27 points.", "They are fitted to E = −Σ J e·e over pairs of unit vectors, so a positive J favours parallel spins. There are 7 couplings, out to 9.4 Å, which take in those of longer bonds. The fit has no separate term for 3 bonds within that reach, the shortest at 9.05 Å, so their couplings are either missing or taken in by others. They have as many terms as there are energies, so nothing tests the fit.", "The Curie–Weiss temperature is much rougher than an ordering temperature, and can have the wrong sign where couplings compete.", "A coupling's neighbours are the number of such pairs that an atom of its first site has, on average.", "With the same couplings, quantum spins S would have mean-field and Curie–Weiss temperatures (S + 1)/S times as large as these classical ones.", "With a U the couplings and magnons may still be too strong. Classical spins order too low, which can hide that in the temperature.", "The remaining notes are on the crystal's structure and ground state.", "In our tests on oxides, the gap in r²SCAN with a U missed measured ones by 0.5 eV on average, and was about as often too wide as too narrow.", "r²SCAN+U+rVV10 can choose the wrong magnetic order, or give one to a crystal that really has none.", "With a U, an order of the d orbitals can distort a crystal far more than it really does."], "caution": "The crystal's structure or ground state is in some doubt; see the notes after the results.", "values": {"curie_temperature_K": 0.15, "mean_field_temperature_K": 0.22, "curie_weiss_temperature_K": 0.22, "model_keeps_the_order": true, "magnon_bandwidth_meV": 0.076, "spin_wave_stiffness_meV_Å2": 0.21, "exchange_stiffness_pJ_per_m": 0.0, "mean_spins_with_what_they_induce_μB": {"Co": 3.0}, "chief_couplings": [{"pair": "Co–Co", "distance_Å": 6.08, "neighbours": 2, "J_meV": 0.02}, {"pair": "Co–Co", "distance_Å": 6.1, "neighbours": 2, "J_meV": 0.01}, {"pair": "Co–Co", "distance_Å": 6.2, "neighbours": 2, "J_meV": 0.01}, {"pair": "Co–Co", "distance_Å": 8.16, "neighbours": 4, "J_meV": 0.0}, {"pair": "Co–Co", "distance_Å": 8.22, "neighbours": 2, "J_meV": 0.0}, {"pair": "Co–Co", "distance_Å": 9.38, "neighbours": 2, "J_meV": 0.0}]}, "measured": ["Measured on CoSiF6(H2O)6 (low-temperature modification): Curie-Weiss temperature -0.19 K (along c, fit 1.3-4.2 K, along hexagonal axis of room-temperature form, magnetic susceptibility)."], "structure": {"cell": {"a": 6.084, "b": 6.104, "c": 6.195, "alpha": 96.16, "beta": 96.8, "gamma": 95.95}, "sites": [["Co", "1a", 0, 0, 0], ["H", "2i", 0.0637, 0.42, 0.1862], ["H", "2i", 0.1702, 0.6834, 0.7629], ["H", "2i", 0.1899, 0.0645, 0.4162], ["H", "2i", 0.2263, 0.8237, 0.3183], ["H", "2i", 0.3157, 0.2312, 0.8227], ["H", "2i", 0.4193, 0.202, 0.0626], ["Si", "1h", 0.5, 0.5, 0.5], ["O", "2i", 0.0653, 0.687, 0.8695], ["O", "2i", 0.1259, 0.9373, 0.3117], ["O", "2i", 0.3115, 0.1362, 0.9387], ["F", "2i", 0.2772, 0.342, 0.5654], ["F", "2i", 0.3406, 0.5677, 0.279], ["F", "2i", 0.4317, 0.7225, 0.6548]], "relaxed_in": "r²SCAN+U+rVV10 (U = 2.3 eV on Co)", "starting_structure": "a calculated one from the Materials Project"}, "ground_state": {"method": "r²SCAN+U+rVV10", "program": "dft", "energy_above_hull_meV_per_atom": 0, "magnetic_order": "ferromagnetic", "kind_of_order_is_decided_in_this_method": false}, "notes_on_the_results": {"notes": ["All of one atom's couplings add up to: Co +0.06 meV.", "In the model this order is stable against every small turn, so no spiral, canting or other order lies lower.", "The magnons are from linear spin-wave theory without anisotropy. Their stiffness is the geometric mean of three principal values that run from 0.13 to 0.39 meV Å².", "The remaining notes are on the crystal's structure and ground state.", "The crystal's relaxation moved far from the starting structure.", "The crystal's relaxation began in space group R-3 with 26 atoms in the primitive cell, and didn't keep that symmetry.", "The magnetic order is undecided, since the lowest states are too close to rank with confidence."]}, "run_times": {"this_property": ["r²SCAN+U+rVV10 single point, 14 runs (52 atoms, spin-polarised): from 10 s to 29 s (both of those: 24 k-points) on 16 vCPUs, summing to 3.8 min.", "UppASD, classical Heisenberg Monte Carlo temperature scan with the model's ground state and spin waves (1 spin and 7 couplings per cell, supercells of some thousands of spins): 26 s on 16 vCPUs (Intel Xeon).", "Together these used 67 vCPU-minutes."]}}